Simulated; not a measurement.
{"formula": "Sr3Cr2O8", "space_group": "C2", "property": "band gap", "method": {"name": "HSE06, without phonons or spin–orbit coupling", "program": "dft", "known_error": "In our tests on 44 magnetic insulators of 3d metals, HSE06 missed the measured gap, mostly an edge of absorption, by 0.7 eV on average, and was usually too wide."}, "notes": ["The least direct gap is taken within one spin.", "HSE06's band edges were sought on its k-mesh, at points where the ground state's bands lie at or near their edges, and where its own levels pointed to a narrower gap. So a place that symmetry doesn't fix is usually taken from those bands, and is only rough.", "HSE06 can hold up moments and open a false gap in a compound that is really a metal, as many with one d electron or a mixed valence are.", "Coordinates of k are in the reciprocal axes of the conventional cell.", "The remaining notes are on the crystal's structure and ground state.", "r²SCAN+U can choose the wrong magnetic order, or give one to a crystal that really has none.", "With a U, an order of the d orbitals can distort a crystal far more than it really does."], "values": {"band_gap_eV": 2.28, "gap_type": "indirect", "valence_top_at": "zone-boundary point k = (0.5, 0.5, 0)", "conduction_bottom_at": "near k = (0.39, 0.25, 0.36)", "least_direct_gap_eV": 2.34, "least_direct_gap_at": "zone-boundary point k = (0.5, 0.5, 0)", "sizes_of_the_largest_moments_within_atomic_spheres_μB": {"Cr": 0.77}}, "structure": {"cell": {"a": 9.632, "b": 5.56, "c": 7.44, "beta": 115.4}, "sites": [["Sr", "2a", 0, 0, 0], ["Sr", "4c", 0.203, 0.9638, 0.6097], ["Cr", "4c", 0.0943, 0.4646, 0.783], ["O", "4c", 0.0129, 0.718, 0.2978], ["O", "4c", 0.0219, 0.2218, 0.3136], ["O", "4c", 0.175, 0.4201, 0.0302], ["O", "4c", 0.2312, 0.4673, 0.6955]], "relaxed_in": "r²SCAN+U (U = 1 eV on Cr)", "starting_structure": "a measured one from the Crystallography Open Database"}, "ground_state": {"method": "r²SCAN+U", "program": "dft", "energy_above_hull_meV_per_atom": 0, "band_gap_eV": 0.5, "magnetic_order": "ferromagnetic"}, "notes_on_the_results": {"notes": ["Both edges belong to the majority spin.", "The remaining notes are on the crystal's structure and ground state.", "The crystal's relaxation began in space group R-3m with 13 atoms in the primitive cell, and didn't keep that symmetry."]}, "run_times": {"this_property": ["HSE06 single point with band energies (13 atoms, 45 k-points, bands at 4 k-points, spin-polarised): 9.1 min on 16 vCPUs (Intel Xeon)."]}}